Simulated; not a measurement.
{"material": "amorphous SiO₂/largely crystalline HfO₂ with an oxide layer of 75% Ca and 25% Sr", "family": "dipole layers between amorphous silica and largely crystalline hafnia", "design": {"dopant": "Sr", "codopant": "Ca", "share": 75}, "added_cations_1e14_per_cm2": {"Ca": 5.44, "Sr": 1.81}, "method": "Learned potentials made this structure. NEP89 quenched the two films, and PET-MAD relaxed them, and then, with every mass set to 25 u, melted the middle of the stack at 5000 K, held it at 3200 K for 4.5 ps, cooled it to 1400 K in 9 ps and then to 100 K, and relaxed it. r²SCAN at 500 eV (PAW, Γ point, dipole correction) then relaxed it for up to 12 steps, towards 0.12 eV/Å. Atoms tagged 0 stayed where the potentials put them, and those tagged 2 moved as one body. The undoped stacks' and crystalline oxides' values were calculated beforehand in the DFT code, with the same PAW files. A threshold shift is the vacuum step of a blank, which is the same stack with a layer of HfO₂, less this stack's.", "check_against_measurements": "This method missed its check: for six elements, differences between mean shifts were 0.32 V off, where 0.25 was allowed and predicting no change gives 0.44. That supports a large change's direction, and not its size. The other quantities are unchecked. No measured shift was compared for Ca. Measured with Sr alone, in other stacks: the most negative of five caps of unknown dose (Kirsch et al., Applied Physics Letters, 2008), whose shifts were 0.25 to 0.6 V in size (Sivasubramani et al., VLSI Symposium 2007).", "limits": "There is no silicon channel, gate metal or fixed charge, and the layer was put at the interface by hand. The potentials have no explicit long-range electrostatics. PET-MAD's energies favour large dipoles more than r²SCAN's do, so it probably exaggerates differences between layers. The slab's free faces can set its gap. The melt's height is fixed by an assumed volume for each oxide, which the added thickness mostly repeats.", "note": "This is one small glass. Its step scatters from glass to glass by 0.6 to 1.2 V, depending on the layer, so only the mean of many is a prediction. A state's shares are as the DFT code divides it among the atoms, and another division would give other shares.", "zero_of_the_shifts": "The blank only adds HfO₂ to HfO₂, which should shift nothing, yet its vacuum step lies 0.26 ± 0.05 V from that of the stack with no layer, for an unknown cause. So the zero of these shifts is unsure by about that much, and those from the blank were mostly more negative than the measured ones.", "threshold_shift_of_all_cells_V": {"mean": -0.994, "standard_error": 0.088, "cells": 128, "mean_from_the_stack_with_no_layer": -0.729}, "r2SCAN": {"vacuum_step_hafnia_less_silica_eV": 0.611, "slab_gap_eV": 3.525, "highest_filled_state_shares": {"Si": 0.0, "O": 0.95, "Hf": 0.04, "Ca": 0.0, "Sr": 0.0}, "lowest_empty_state_shares": {"Si": 0.27, "O": 0.67, "Hf": 0.0, "Ca": 0.03, "Sr": 0.03}, "threshold_shift_V": -1.859, "largest_force_left_eV_per_angstrom": 0.038, "dopants": {"Ca": {"effective_coordination_number": 4.5, "oxygen_bond_angstrom": 2.323, "share_of_its_oxygens_on_Si": 0.68, "share_of_its_oxygens_on_Hf": 0.47}, "Sr": {"effective_coordination_number": 5.66, "oxygen_bond_angstrom": 2.551, "share_of_its_oxygens_on_Si": 0.54, "share_of_its_oxygens_on_Hf": 0.54}}, "Si_O_Si_bridges": 40, "oxygens_on_one_Si": 16, "O_O_bonds": 0}, "structure_from_the_learned_potentials": {"cell_angstrom": [10.5, 10.5, 29.0], "elements": "Si O O O O O O Si O Si O O Si O Si Si O O O O O O O Si O Si Si Si O Si O O Si O Si O O O Si Si O O O O O O Si Si O O O O O O Si Si O O O O O Si Si O O O O Si O Si O Si Hf O O Hf O O Hf Hf Hf O O Hf O O Hf O O O O O O Hf Hf O O Hf O O O O O O O O Hf O O Hf O O Hf Hf O O Hf O O O O O O Hf O Hf O O O Hf O O O Hf Hf Hf Hf O O O O O Hf Hf O Ca Ca Ca Sr O O Ca Ca O O Ca O Sr O O", "tags": "1110101010101110100110010101011000111110100101100001110011010011010000012111122211122211212122121112111211122212212212112221211112122121212122221111111111111111", "positions_angstrom": [[7.478, 3.567, 11.892], [2.537, 0.04, 11.246], [7.242, 6.69, 15.142], [4.388, 4.452, 6.25], [1.792, 8.409, 12.475], [7.135, 4.186, 6.182], [7.943, 10.053, 11.33], [8.097, 5.47, 6.558], [6.86, 2.321, 12.676], [2.338, 1.19, 5.994], [6.595, 1.147, 9.951], [5.652, 2.505, 7.627], [5.806, 7.39, 9.773], [7.201, 6.545, 9.966], [7.749, 5.118, 15.326], [0.326, 8.301, 8.619], [9.277, 7.809, 12.198], [5.387, 7.601, 8.227], [7.51, 8.94, 7.161], [3.414, 2.404, 12.162], [4.019, 5.222, 12.793], [2.685, 3.723, 7.962], [7.8, 0.941, 7.751], [9.912, 4.017, 13.426], [9.202, 10.196, 5.605], [6.372, 10.31, 10.902], [0.176, 9.542, 5.937], [1.245, 7.817, 16.743], [9.549, 5.746, 5.857], [3.663, 1.2, 11.155], [9.443, 8.421, 9.541], [5.148, 8.707, 5.965], [6.307, 1.23, 8.399], [0.181, 9.492, 7.551], [1.502, 9.308, 11.191], [6.479, 4.813, 12.168], [5.034, 0.335, 11.672], [4.774, 6.507, 10.666], [7.363, 5.091, 9.273], [5.132, 10.328, 6.222], [9.135, 3.364, 12.097], [1.743, 5.409, 6.022], [5.978, 4.854, 8.464], [10.362, 2.859, 14.455], [0.517, 6.892, 7.829], [3.59, 1.788, 9.609], [5.274, 5.945, 12.147], [0.481, 6.482, 6.255], [0.49, 7.967, 5.469], [2.345, 2.781, 5.536], [3.814, 0.568, 5.676], [5.954, 8.906, 10.276], [1.53, 8.552, 9.708], [8.667, 4.916, 13.973], [2.765, 4.144, 6.392], [6.256, 7.944, 6.897], [7.655, 3.77, 10.205], [6.037, 7.241, 12.766], [8.501, 5.274, 8.133], [1.105, 2.66, 9.755], [6.557, 0.323, 5.559], [7.849, 10.387, 6.49], [6.409, 7.809, 14.241], [10.485, 10.027, 11.23], [1.267, 0.123, 5.364], [0.631, 4.924, 12.936], [5.297, 0.058, 7.847], [2.272, 2.344, 8.707], [1.971, 1.234, 7.578], [5.749, 4.013, 7.073], [7.004, 6.656, 6.278], [9.206, 8.924, 11.118], [10.025, 2.251, 23.2], [4.407, 5.874, 17.356], [10.061, 0.66, 19.524], [8.526, 4.495, 18.474], [9.803, 2.866, 18.303], [3.627, 4.0, 23.627], [2.185, 7.499, 22.105], [4.776, 5.748, 23.193], [5.15, 3.999, 17.112], [7.412, 3.999, 20.074], [7.147, 7.468, 19.983], [10.023, 5.751, 23.209], [6.025, 5.749, 21.608], [6.067, 0.498, 23.574], [5.695, 2.096, 19.516], [4.82, 0.085, 19.543], [8.875, 7.502, 23.636], [1.467, 6.378, 17.511], [8.879, 0.507, 23.635], [2.183, 0.528, 19.971], [8.876, 3.999, 23.63], [4.774, 9.246, 23.199], [3.049, 9.392, 19.179], [0.775, 9.244, 21.624], [4.574, 7.852, 19.156], [8.555, 1.09, 18.319], [7.284, 9.144, 14.34], [0.818, 4.002, 23.573], [7.037, 2.503, 17.954], [3.673, 9.791, 17.295], [8.216, 9.58, 18.302], [3.303, 9.247, 21.811], [9.129, 0.736, 16.302], [1.285, 8.955, 17.936], [1.226, 5.795, 19.368], [8.554, 2.252, 21.811], [0.819, 0.501, 23.573], [7.44, 7.501, 22.102], [3.827, 3.256, 15.784], [3.627, 7.499, 23.626], [10.026, 9.25, 23.211], [5.652, 5.974, 19.456], [8.553, 9.253, 21.824], [3.299, 5.749, 21.81], [0.965, 2.071, 19.374], [0.782, 2.25, 21.618], [1.805, 3.936, 19.876], [7.234, 0.674, 19.93], [0.773, 5.754, 21.622], [3.306, 2.248, 21.817], [6.068, 4.006, 23.574], [3.529, 1.256, 16.351], [3.628, 0.497, 23.63], [6.353, 9.21, 19.22], [1.857, 0.609, 15.132], [6.789, 5.447, 17.949], [8.804, 4.881, 16.491], [7.441, 0.502, 22.107], [9.79, 5.879, 19.175], [8.552, 5.752, 21.821], [6.067, 7.495, 23.569], [0.374, 1.614, 15.896], [7.438, 4.002, 22.102], [4.397, 7.81, 16.796], [4.774, 2.249, 23.206], [2.526, 7.956, 15.732], [6.028, 2.255, 21.623], [2.017, 7.557, 20.018], [0.817, 7.501, 23.583], [6.028, 9.245, 21.617], [2.189, 3.999, 22.101], [2.19, 0.498, 22.103], [6.433, 4.143, 15.402], [2.311, 4.273, 11.625], [6.99, 0.818, 14.516], [3.194, 9.453, 14.06], [9.519, 1.678, 10.176], [6.172, 8.579, 17.276], [4.932, 8.037, 14.868], [0.272, 7.133, 13.65], [8.326, 8.531, 16.339], [4.784, 0.808, 14.883], [4.914, 4.086, 19.315], [4.827, 3.212, 13.775], [10.402, 7.856, 15.844], [9.995, 8.698, 19.653], [4.514, 2.095, 17.878], [1.64, 1.892, 17.43]]}, "structure_after_r2SCAN": {"cell_angstrom": [10.5, 10.5, 29.0], "elements": "Si O O O O O O Si O Si O O Si O Si Si O O O O O O O Si O Si Si Si O Si O O Si O Si O O O Si Si O O O O O O Si Si O O O O O O Si Si O O O O O Si Si O O O O Si O Si O Si Hf O O Hf O O Hf Hf Hf O O Hf O O Hf O O O O O O Hf Hf O O Hf O O O O O O O O Hf O O Hf O O Hf Hf O O Hf O O O O O O Hf O Hf O O O Hf O O O Hf Hf Hf Hf O O O O O Hf Hf O Ca Ca Ca Sr O O Ca Ca O O Ca O Sr O O", "tags": "1110101010101110100110010101011000111110100101100001110011010011010000012111122211122211212122121112111211122212212212112221211112122121212122221111111111111111", "positions_angstrom": [[7.368, 3.666, 11.898], [2.503, 0.099, 11.231], [7.058, 6.938, 15.094], [4.388, 4.452, 6.25], [1.742, 8.488, 12.459], [7.135, 4.186, 6.182], [7.939, 10.096, 11.255], [8.097, 5.47, 6.558], [6.764, 2.411, 12.671], [2.338, 1.19, 5.994], [6.573, 1.183, 9.949], [5.652, 2.505, 7.627], [5.781, 7.436, 9.78], [7.177, 6.588, 9.952], [7.542, 5.362, 15.254], [0.326, 8.301, 8.619], [9.239, 7.882, 12.206], [5.387, 7.601, 8.227], [7.51, 8.94, 7.161], [3.338, 2.475, 12.107], [3.841, 5.315, 12.726], [2.685, 3.723, 7.962], [7.8, 0.941, 7.751], [9.726, 4.214, 13.442], [9.202, 10.196, 5.605], [6.347, 10.353, 10.913], [0.176, 9.542, 5.937], [1.012, 8.103, 16.679], [9.549, 5.746, 5.857], [3.635, 1.254, 11.141], [9.445, 8.4, 9.532], [5.148, 8.707, 5.965], [6.307, 1.23, 8.399], [0.181, 9.492, 7.551], [1.48, 9.358, 11.16], [6.3, 4.869, 12.094], [5.0, 0.397, 11.658], [4.698, 6.566, 10.602], [7.348, 5.13, 9.275], [5.132, 10.328, 6.222], [9.03, 3.489, 12.112], [1.743, 5.409, 6.022], [5.978, 4.854, 8.464], [10.126, 3.077, 14.499], [0.517, 6.892, 7.829], [3.594, 1.792, 9.578], [5.116, 6.019, 12.106], [0.481, 6.482, 6.255], [0.49, 7.967, 5.469], [2.345, 2.781, 5.536], [3.814, 0.568, 5.676], [5.919, 8.954, 10.276], [1.533, 8.578, 9.691], [8.431, 5.103, 13.88], [2.765, 4.144, 6.392], [6.256, 7.944, 6.897], [7.609, 3.822, 10.214], [5.864, 7.314, 12.731], [8.501, 5.274, 8.133], [1.09, 2.657, 9.741], [6.557, 0.323, 5.559], [7.849, 10.387, 6.49], [6.189, 7.999, 14.168], [10.463, 10.067, 11.167], [1.267, 0.123, 5.364], [0.479, 5.077, 12.96], [5.297, 0.058, 7.847], [2.272, 2.344, 8.707], [1.971, 1.234, 7.578], [5.749, 4.013, 7.073], [7.004, 6.656, 6.278], [9.187, 8.959, 11.091], [9.765, 2.555, 23.108], [4.192, 6.159, 17.287], [9.803, 0.937, 19.441], [8.307, 4.773, 18.374], [9.549, 3.113, 18.186], [3.367, 4.304, 23.534], [1.924, 7.802, 22.013], [4.515, 6.052, 23.101], [4.92, 4.275, 17.041], [7.185, 4.318, 19.974], [6.9, 7.754, 19.88], [9.763, 6.054, 23.116], [5.765, 6.053, 21.516], [5.807, 0.802, 23.482], [5.432, 2.376, 19.436], [4.569, 0.367, 19.455], [8.615, 7.805, 23.543], [1.257, 6.671, 17.442], [8.618, 0.811, 23.542], [1.931, 0.832, 19.871], [8.616, 4.303, 23.538], [4.514, 9.55, 23.106], [2.801, 9.688, 19.11], [0.514, 9.547, 21.531], [4.339, 8.145, 19.044], [8.293, 1.358, 18.251], [7.033, 9.359, 14.179], [0.558, 4.306, 23.481], [6.778, 2.786, 17.87], [3.419, 10.076, 17.21], [7.973, 9.842, 18.241], [3.042, 9.551, 21.719], [8.832, 0.928, 16.217], [1.035, 9.26, 17.847], [0.988, 6.086, 19.298], [8.294, 2.555, 21.719], [0.558, 0.804, 23.481], [7.18, 7.804, 22.009], [3.608, 3.522, 15.688], [3.366, 7.802, 23.533], [9.766, 9.554, 23.118], [5.44, 6.252, 19.36], [8.293, 9.556, 21.732], [3.039, 6.053, 21.717], [0.703, 2.36, 19.299], [0.521, 2.553, 21.525], [1.548, 4.223, 19.778], [6.977, 0.966, 19.838], [0.513, 6.057, 21.529], [3.045, 2.551, 21.724], [5.808, 4.309, 23.481], [3.283, 1.541, 16.287], [3.367, 0.8, 23.537], [6.106, 9.498, 19.135], [1.616, 0.849, 15.045], [6.564, 5.706, 17.84], [8.616, 5.136, 16.398], [7.181, 0.805, 22.014], [9.558, 6.163, 19.068], [8.292, 6.055, 21.728], [5.806, 7.799, 23.477], [0.125, 1.778, 15.875], [7.178, 4.306, 22.009], [4.159, 8.094, 16.73], [4.514, 2.552, 23.113], [2.284, 8.229, 15.648], [5.768, 2.559, 21.531], [1.77, 7.857, 19.923], [0.557, 7.805, 23.491], [5.768, 9.548, 21.524], [1.929, 4.302, 22.008], [1.93, 0.801, 22.01], [6.222, 4.399, 15.322], [2.135, 4.321, 11.658], [6.794, 1.013, 14.571], [3.015, 9.717, 14.033], [9.476, 1.75, 10.288], [5.926, 8.916, 17.158], [4.713, 8.235, 14.786], [0.243, 7.28, 13.702], [8.108, 8.838, 16.252], [4.562, 1.064, 14.828], [4.684, 4.368, 19.222], [4.686, 3.349, 13.748], [10.17, 8.117, 15.78], [9.739, 8.965, 19.581], [4.261, 2.379, 17.798], [1.408, 2.138, 17.354]]}, "run_times": ["melt and quench of 2 cells with the learned potential PET-MAD, 64 runs (160 atoms): 1,913 to 5,039 s each on 4 vCPUs (AMD EPYC, Intel Xeon).", "r²SCAN relaxation, 128 runs (160 atoms): 140 to 830 s each on 16 vCPUs (AMD EPYC, Intel Xeon).", "HSE06 single point, 4 runs (160 atoms): 437 to 638 s each on 16 vCPUs (AMD EPYC)."]}